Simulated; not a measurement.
{"formula": "SrTiO3", "space_group": "P2_1/m", "property": "surface energy and band edges", "of": {"face": "(1 0 0)", "termination": "Sr, with O at 0.75 Å beneath it as cut"}, "method": {"name": "r²SCAN on a slab", "program": "dft"}, "notes": ["The cut breaks 19.8 Sr–O (2.52 to 2.68 Å) bonds per nm², for the two new faces together.", "The slab is bare and stoichiometric. A learned potential (PET-OMat) chose its cut and starting positions, from which r²SCAN relaxed it, with its middle held.", "The remaining notes are on the crystal's structure and ground state.", "In a wide-gap oxide of Ti, V, Nb, Ta, Mo or W, the gap in r²SCAN is typically 0 to 15% below the measured edge of absorption, by our tests."], "caution": "Some of these results are doubtful; see the notes after them.", "structure": {"cell": {"a": 5.807, "b": 3.863, "c": 7.85, "beta": 111.88}, "sites": [["Sr", "2e", 0.0531, 0.25, 0.3073], ["Ti", "2e", 0.4811, 0.25, 0.8385], ["O", "2e", 0.1928, 0.25, 0.6422], ["O", "2e", 0.5648, 0.25, 0.1097], ["O", "2e", 0.7456, 0.25, 0.7814]], "relaxed_in": "r²SCAN", "starting_structure": "a calculated one from the Open Quantum Materials Database", "slab": {"atoms": 30, "thickness_A": 16.2, "surface_cell": {"a": 3.86, "b": 7.85, "gamma": 90.0}}}, "values": {"surface_energy_J_per_m2": null, "ionisation_energy_eV": null, "electron_affinity_eV": null}, "ground_state": {"method": "r²SCAN", "program": "dft", "energy_above_hull_meV_per_atom": 82, "magnetic_order": "none"}, "notes_on_the_results": {"notes": ["More than 3.5 Å below the face, neighbouring atoms move 0.8 Å against each other as the slab relaxes, so it may no longer be a piece of this crystal. So its figures are unreliable, and none is given as a value.", "The remaining notes are on the crystal's structure and ground state.", "The crystal lies 82 meV per atom above another structure of this formula, one from the Materials Project in space group I4/mcm."], "on_the_method": {"known_error": "None applies, since it gives no value."}}, "run_times": {"this_property": ["The learned potential PET-OMat, first guess at the structure, which DFT may not use (10 atoms): 10 s on 4 vCPUs (AMD EPYC).", "The learned potential PET-OMat, screening and relaxations of candidate slabs, 3 runs (at most 128 atoms): from 73 s (1 face) to 5.7 min (13 faces) on 16 vCPUs (AMD EPYC), summing to 10 min.", "r²SCAN relaxation in a fixed cell, 5 runs (cell with vacuum): from 9 s (20 atoms, 15 k-points, 6 steps) to 34 s (60 atoms, 9 k-points, 7 steps) on 16 vCPUs (AMD EPYC), summing to 91 s.", "r²SCAN single point, 6 runs: from 7 s (10 atoms, 90 k-points) to 34 s (40 atoms, 4 k-points, cell with vacuum) on 4 vCPUs (AMD EPYC), summing to 99 s.", "r²SCAN single point, 4 runs (cell with vacuum): from 12 s (30 atoms, 18 k-points) to 21 s (60 atoms, 9 k-points) on 16 vCPUs (AMD EPYC), summing to 63 s.", "r²SCAN single point with band energies, 2 runs (cell with vacuum): 27 s (30 atoms, 24 k-points, bands at 33 k-points) and 44 s (60 atoms, 9 k-points, bands at 20 k-points) on 16 vCPUs (AMD EPYC).", "r²SCAN single point with band energies, 2 runs (10 atoms, bands at 1 k-point): 7 s (36 k-points) and 7 s (50 k-points) on 4 vCPUs (AMD EPYC).", "HSE06 single point with band energies (10 atoms, 36 k-points, bands at 5 k-points): 12 s on 16 vCPUs (AMD EPYC).", "HSE06 single point, 2 runs (cell with vacuum): 21 s (20 atoms, 12 k-points) and 35 s (40 atoms, 4 k-points) on 16 vCPUs (AMD EPYC).", "Together these used 4.2 vCPU-hours.", "These runs were for 3 cuts of its faces together."]}}